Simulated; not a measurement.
{"formula": "Ag4CuTe3Se8", "space_group": "C2/m", "property": "electric field gradients and quadrupole couplings", "method": {"name": "r²SCAN", "program": "dft", "known_error": "In our tests on 74 crystals, 83 quadrupole couplings of various elements lay typically 10% from the measured ones, and within 25% four times in five, though small ones can be far off."}, "notes": ["The gradients are for atoms at rest. Vzz is the tensor's principal value of largest size. A coupling is the size of eQVzz/h, for the isotope's tabulated quadrupole moment Q (Stone, IAEA, INDC(NDS)-0833, 2021). A site's number counts its element's sites in the structure's order.", "Spin–orbit coupling is left out, which can move the gradients at and beside Te. In our tests it moved some heavy elements' by next to nothing, and Bi's in Bi₂Se₃ by over half."], "caution": "Some of these results are doubtful; see the notes after them.", "values": {"sites": {"Ag1": {"Vzz_1e21_V_per_m2": 4.32, "asymmetry": 0.78}, "Ag2": {"Vzz_1e21_V_per_m2": -16.1, "asymmetry": 0.05}, "Ag3": {"Vzz_1e21_V_per_m2": -6.54, "asymmetry": 0.07}, "Cu": {"Vzz_1e21_V_per_m2": 0.47, "asymmetry": 0.48, "Vzz_axis": "along b", "isotope": "63Cu", "quadrupole_coupling_size_MHz": 2.51, "highest_NQR_line_MHz": 1.3}, "Te1": {"Vzz_1e21_V_per_m2": -38.4, "asymmetry": 0.6}, "Te2": {"Vzz_1e21_V_per_m2": -39.3, "asymmetry": 0.17}, "Se1": {"Vzz_1e21_V_per_m2": 5.73, "asymmetry": 0.75}, "Se2": {"Vzz_1e21_V_per_m2": -20.6, "asymmetry": 0.09}, "Se3": {"Vzz_1e21_V_per_m2": -13.2, "asymmetry": 0.48}}}, "structure": {"cell": {"a": 13.77, "b": 8.17, "c": 7.911, "beta": 123.22}, "sites": [["Ag", "2a", 0, 0, 0], ["Ag", "2b", 0, 0.5, 0], ["Ag", "4f", 0.25, 0.25, 0.5], ["Cu", "2c", 0, 0, 0.5], ["Te", "2d", 0, 0.5, 0.5], ["Te", "4e", 0.25, 0.25, 0], ["Se", "4i", 0.2587, 0, 0.2997], ["Se", "4i", 0.279, 0, 0.78], ["Se", "8j", 0.0075, 0.2045, 0.734]], "relaxed_in": "r²SCAN", "starting_structure": "a calculated one from the Alexandria database"}, "ground_state": {"method": "r²SCAN", "program": "dft", "energy_above_hull_meV_per_atom": 76, "magnetic_order": "none"}, "notes_on_the_results": {"notes": ["At Cu, a coarser mesh of k-points changes the gradient by 15%.", "By Löwdin's projections, Cu's d orbitals hold 9.67 electrons, and dxy + dx²−y² − (dxz + dyz)/2 − dz² is +0.11, with z along the axis of Vzz. These counts move charge from anions to cations, so they compare only between sites with like neighbours, and to about 0.03 electron. A positive imbalance makes Vzz more positive, but uneven p orbitals, which aren't counted, often outweigh it.", "At Ag1, Ag2, Ag3, Te1, Te2, Se1, Se2 and Se3, a coarser mesh of k-points may change the gradient by up to a quarter, or by 0.04 × 10²¹ V/m² where it is small."]}, "run_times": {"this_property": ["r²SCAN single point with electric field gradients, 2 runs (16 atoms): 15 s (252 k-points) and 52 s (8×8×8 k-mesh) on 16 vCPUs.", "r²SCAN single point (16 atoms, 252 k-points): 42 s on 16 vCPUs (Intel Xeon).", "Together these used 29 vCPU-minutes."]}}